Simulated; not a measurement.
{"formula": "PtSnTe4", "space_group": "P2/m", "property": "one free layer's structure and bands, and the energy to peel it off the crystal", "method": {"name": "r²SCAN+rVV10, with HSE06 for the gap that is marked so", "program": "dft", "known_error": "In our tests its exfoliation energies lay within the wide scatter of measurements for three crystals and 35% under the one measurement for a fourth, the gaps of 11 monolayers were on average a fifth narrower than tunnelling spectra give on a substrate (which itself narrows them), and the ionisation energies of three dichalcogenides were within 0.15 eV of the usual values on a substrate, so that with the narrow gaps their affinities came out 0.4 to 0.6 eV too large, while wide-gap BN's ionisation energy was 1.5 eV too small. Those tests were all without HSE06."}, "notes": ["Energies are for each Å² that the layer has in the crystal.", "The layer's other figures leave out spin–orbit coupling.", "The shortest contact between the crystal's layers is Te–Te.", "The layer was relaxed with about 14 Å of vacuum between its images, keeping its symmetry, and wasn't tested for distortions or unstable vibrations. Its cell is converged to about 0.3% by its stress, with any steps made between relaxations in fixed cells.", "The space group and the ground state are the bulk crystal's, as are the sizes of the errors in the later notes, though their warnings about the method hold for the layer too."], "caution": "Some of these results are doubtful; see the notes after them.", "structure": {"free_layer": {"layer_group_in_its_standard_setting": "p2/m11", "cell": {"a": 4.025, "b": 6.964, "gamma": 90.0}, "columns": ["element", "x", "y", "height_Å"], "atoms": [["Pt", 0.0, 0.0, 0.0], ["Sn", 0.5, 0.5, 0.0], ["Te", 0.0, 0.3093, -1.651], ["Te", 0.5, 0.8552, -1.493], ["Te", 0.5, 0.1448, 1.493], ["Te", 0.0, 0.6907, 1.651]], "relaxed_in": "r²SCAN+rVV10"}, "bulk_crystal": {"cell": {"a": 5.828, "b": 4.107, "c": 7.093, "beta": 91.1}, "sites": [["Pt", "1a", 0, 0, 0], ["Sn", "1f", 0, 0.5, 0.5], ["Te", "2m", 0.2809, 0, 0.3141], ["Te", "2n", 0.2493, 0.5, 0.8601]], "relaxed_in": "r²SCAN+rVV10", "starting_structure": "a calculated one from the Alexandria database"}}, "values": {"exfoliation_energy_meV_per_Å2": 23.9, "exfoliation_energy_meV_per_atom": 116, "exfoliation_energy_from_a_better_stacking_meV_per_Å2": 24.6, "layer_band_gap_eV": 0.19, "layer_gap_is_direct": false, "layer_least_direct_gap_eV": 0.66, "layer_valence_top_at": "Γ", "layer_conduction_bottom_at": "S", "layer_band_gap_hse06_eV": 0.4, "layer_band_gap_with_spin_orbit_eV": 0.22, "layer_ionisation_energy_eV": 4.99, "layer_electron_affinity_eV": 4.8, "layer_magnetic_order": "none", "layer_thickness_between_outermost_nuclei_Å": 3.3, "layer_strain_when_freed_percent": {"least": -2.0, "greatest": -1.8}, "layer_spacing_in_the_crystal_Å": 5.83, "shortest_contact_between_layers_Å": 3.5}, "ground_state": {"method": "r²SCAN+rVV10", "program": "dft", "energy_above_hull_meV_per_atom": 21, "magnetic_order": "none"}, "notes_on_the_results": {"notes": ["By an estimate from runs of rigid layers, the crystal would gain 0.7 meV/Å² by sliding its layers to another stacking.", "Where the edges lie is less sure than the gap, since other valleys may come close.", "In HSE06, by the DFT code, at the same positions and without spin–orbit coupling, the layer's gap is 0.40 eV, indirect by 0.53 eV. The crystal's gap in HSE06 is zero.", "In the DFT code's r²SCAN+rVV10, the layer's gap is 0.22 eV with spin–orbit coupling and 0.19 eV without."]}, "run_times": {"this_property": ["r²SCAN+rVV10 single point, 9 runs (6 atoms, 1,344 k-points): 13 to 37 s each on 16 vCPUs, summing to 3.6 min.", "r²SCAN+rVV10 single point, 3 runs (6 atoms): from 11 s (24 k-points) to 34 s (112 k-points, cell with vacuum) on 4 vCPUs (Intel Xeon), summing to 61 s.", "r²SCAN+rVV10 relaxation in a fixed cell, 4 runs (6 atoms, 112 k-points, cell with vacuum): from 12 s to 14 s (both of those: 4 steps) on 16 vCPUs, summing to 52 s.", "r²SCAN+rVV10 single point with band energies, 2 runs (6 atoms, 40 k-points, bands at 87 k-points, cell with vacuum): 8 to 9 s each on 16 vCPUs (Intel Xeon).", "r²SCAN+rVV10 single point with band energies, 2 runs (6 atoms, 40 k-points, bands at 30 k-points, cell with vacuum): 18 to 26 s each on 4 vCPUs (Intel Xeon).", "HSE06 single point with band energies, 2 runs (6 atoms, 30 k-points, bands at 5 k-points): 26 s each on 32 vCPUs (Intel Xeon).", "HSE06 single point with band energies (6 atoms, 96 k-points, bands at 5 k-points): 20 s on 16 vCPUs (Intel Xeon).", "HSE06 single point (6 atoms, 30 k-points): 20 s on 32 vCPUs (Intel Xeon).", "HSE06 single point (6 atoms, 96 k-points): 16 s on 16 vCPUs (AMD EPYC).", "r²SCAN+rVV10+SOC single point with band energies (6 atoms, 24 k-points, bands at 13 k-points): 19 s on 16 vCPUs (Intel Xeon).", "Together these used 2.3 vCPU-hours."]}}